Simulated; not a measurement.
{"material": "Bi on GaN(0001)", "family": "contacts to nitride semiconductors", "design": {"semiconductor": "GaN", "face": "(0001)", "contact": "Bi"}, "name": "Bi on GaN(0001)", "semiconductor": "GaN", "semiconductor_face": "(0001)", "contact": "Bi", "contact_structure": "arsenic type", "contact_space_group": "R-3m", "spin": "none, so any magnetic order is left out", "terminating_element": null, "segregated_element": null, "method": "Periodic cells of alternating semiconductor and contact, each with two interfaces and its own orientation of the contact, which takes the strain. The learned potential PET-MAD chose each cell's endings and arrangement. Our DFT code then relaxed all but the semiconductor's middle in r²SCAN (PAW, 480 eV). A barrier joins r²SCAN's Fermi level to the bulk's HSE06 band edges through the electrostatic potential in that middle, with spin–orbit coupling in the valence edge. It is the named face's, and the interface energy is the mean of that face's and the opposite one's. The interface energy is against the bulk semiconductor and the strained contact, whose strain energy is the learned potential's, at the chemical potentials given, which are in the middle of any range that is left free, and against the pure element for any added atoms. That with no reservoir has each cell at the potentials that favour it least, of those that the two crystals allow. A relaxation has settled once its forces are under 0.12 eV/Å and the next step promises under 0.03 eV, or once they are under 0.35 eV/Å and two steps have gained under 0.03 eV.", "check_against_measurements": {"summary": "This method failed its comparison with measurements on such contacts. Against published electron barriers of 13 contacts on GaN and AlN, it was 1.16 eV off (root mean square), though studies of n-type and p-type layers differ by more than that among themselves. Within one study, the difference between two contacts was 1.00 eV off, which is worse than the 0.42 eV of predicting none. AlGaN₂, BN, most compounds and interface energies are unchecked. That comparison came before the search was made to favour stoichiometric faces, and a rerun of most of its cases was still worse than predicting none. The calculated gaps of GaN and AlN are 3.15 and 5.61 eV, against a measured 3.43 (Liu et al., MRS Proceedings) and 6.02 (Physical Review B 82, 075208, 2010). So these values are this method's, and aren't known to be a real contact's.", "properties": {}}, "notes": ["with one cell, the barrier is that of the arrangement found, and another search could give a different one", "on this polar face the barrier is rough, as the potential's slope in the semiconductor's middle is followed in a straight line to the face", "every interface is clean and at 0 K; the search lets the outer 3 to 4 Å of each crystal mix, which for a reactive metal can take up most or all of the contact, as that may be only 11 Å thick", "the search is short and can miss the lowest arrangement, and the barriers have no image lowering or band bending", "the k-mesh is shifted to leave out the zone's centre, so states at a band's very edge aren't sampled; a negative barrier means that the Fermi level lies in the band, and its size is rough", "VASP supplied the band edges' small steps from the k-mesh to the true extrema, and the spin–orbit shift", "in choosing the cells, any more or less N than a stoichiometric face has was priced at whichever end of the semiconductor's range of chemical potentials favours it least", "the search could add or remove outer atoms, so the element that meets the contact needn't be the one that usually ends this face"], "electron_barrier_eV": 0.59, "hole_barrier_eV": 2.56, "hse06_band_gap_eV": 3.15, "interface_energy_J_per_m2": 1.36, "interface_energy_with_no_reservoir_J_per_m2": 1.36, "values_are": "means over the cells", "cells_without_a_result": 0, "barrier_standard_error_eV": 0.27, "barrier_standard_error_is": "from the 0.27 eV by which such a contact's cells usually scatter", "chemical_potentials_against_the_elements_eV": {"Ga": -0.65, "N": -0.65, "Bi": 0.0}, "cells": [{"contact_face": "(0001)", "contact_strains_percent": [-6.9, -6.9], "area_angstrom2": 61.6, "formula": "Bi34Ga63N63", "electron_barrier_eV": 0.59, "hole_barrier_eV": 2.56, "interface_energy_J_per_m2": 1.36, "rough_electron_barrier_at_the_opposite_face_eV": 1.88, "k_mesh": [4, 4, 1], "largest_force_eV_per_angstrom": 0.072, "relaxation_settled": true, "thickest_mixed_layer_angstrom": 0.0, "contact_atoms": 34, "contact_atoms_over_3.6_angstrom_from_the_semiconductors": 24, "structure_from_the_learned_potential": {"lattice_angstrom": [[-1.594, 8.284, 0.0], [-6.377, -5.523, 0.0], [1.582, 4.744, 44.62]], "species": ["Bi", "Bi", "Bi", "Bi", "Bi", "Bi", "Bi", "Bi", "Bi", "N", "N", "N", "N", "N", "N", "N", "Ga", "Ga", "Ga", "Ga", "Ga", "Ga", "Ga", "N", "N", "N", "N", "N", "N", "N", "Ga", "Ga", "Ga", "Ga", "Ga", "Ga", "Ga", "N", "N", "N", "N", "N", "N", "N", "Ga", "Ga", "Ga", "Ga", "Ga", "Ga", "Ga", "N", "N", "N", "N", "N", "N", "N", "Ga", "Ga", "Ga", "Ga", "Ga", "Ga", "Ga", "N", "N", "N", "N", "N", "N", "N", "Ga", "Ga", "Ga", "Ga", "Ga", "Ga", "Ga", "N", "N", "N", "N", "N", "N", "N", "Ga", "Ga", "Ga", "Ga", "Ga", "Ga", "Ga", "N", "N", "N", "N", "N", "N", "N", "Ga", "Ga", "Ga", "Ga", "Ga", "Ga", "Ga", "N", "N", "N", "N", "N", "N", "N", "Ga", "Ga", "Ga", "Ga", "Ga", "Ga", "Ga", "N", "N", "N", "N", "N", "N", "Ga", "N", "Ga", "Ga", "Ga", "Ga", "Ga", "Ga", "Bi", "Bi", "Bi", "Bi", "Bi", "Bi", "Bi", "Bi", "Bi", "Bi", "Bi", "Bi", "Bi", "Bi", "Bi", "Bi", "Bi", "Bi", "Bi", "Bi", "Bi", "Bi", "Bi", "Bi", "Bi"], "cartesian_positions_angstrom": [[-4.96, -0.043, -16.471], [-1.739, 2.728, -16.467], [-5.726, 4.1, -16.468], [-2.565, 6.86, -16.355], [-1.596, 2.752, -12.914], [-6.413, 0.144, -12.901], [-3.155, -0.15, -12.904], [-4.808, -2.835, -12.89], [-4.746, 2.83, -12.886], [-6.371, 0.016, -10.673], [-1.589, 2.761, -10.671], [-3.191, -0.014, -10.678], [-4.773, 2.764, -10.651], [-4.792, -2.764, -10.653], [-3.191, 5.522, -10.686], [0.002, 0.005, -10.683], [-1.521, -0.961, -10.102], [-1.651, 4.631, -10.072], [-6.43, 1.892, -10.051], [-6.384, -3.75, -10.05], [-3.179, 1.832, -10.036], [-4.721, 4.647, -10.047], [-4.791, -0.924, -10.03], [-3.184, 1.839, -8.098], [-1.584, 4.602, -8.103], [-4.779, -0.918, -8.096], [-6.368, 1.837, -8.092], [-6.375, -3.672, -8.089], [-4.789, 4.597, -8.09], [-1.597, -0.916, -8.101], [-3.186, 5.53, -7.476], [-0.005, -0.0, -7.473], [-1.585, 2.77, -7.461], [-4.784, 2.761, -7.458], [-3.173, -0.006, -7.46], [-6.378, 0.003, -7.458], [-4.782, -2.766, -7.456], [-4.781, -2.759, -5.504], [-6.375, -0.001, -5.505], [-3.187, 0.001, -5.506], [-4.779, 2.761, -5.505], [0.002, 0.0, -5.508], [-1.594, 2.761, -5.507], [-3.186, 5.522, -5.511], [-6.375, -3.683, -4.872], [-1.594, 4.603, -4.872], [-4.78, -0.918, -4.87], [-6.376, 1.842, -4.872], [-1.59, -0.922, -4.874], [-3.187, 1.841, -4.87], [-4.778, 4.604, -4.872], [-6.377, -3.682, -2.917], [-1.594, 4.602, -2.917], [-4.783, -0.92, -2.917], [-6.377, 1.841, -2.917], [-1.594, -0.92, -2.917], [-3.188, 1.841, -2.917], [-4.783, 4.602, -2.917], [-4.783, -2.761, -2.277], [-6.377, 0.0, -2.277], [-3.188, 0.0, -2.277], [-4.783, 2.761, -2.277], [0.0, 0.0, -2.277], [-1.594, 2.761, -2.277], [-3.188, 5.522, -2.277], [-4.783, -2.761, -0.32], [-6.377, 0.0, -0.32], [-3.188, 0.0, -0.32], [-4.783, 2.761, -0.32], [0.0, 0.0, -0.32], [-1.594, 2.761, -0.32], [-3.188, 5.522, -0.32], [-6.377, -3.682, 0.32], [-1.594, 4.602, 0.32], [-4.783, -0.92, 0.32], [-6.377, 1.841, 0.32], [-1.594, -0.92, 0.32], [-3.188, 1.841, 0.32], [-4.783, 4.602, 0.32], [-6.377, -3.682, 2.277], [-1.594, 4.602, 2.277], [-4.783, -0.92, 2.277], [-6.377, 1.841, 2.277], [-1.594, -0.92, 2.277], [-3.188, 1.841, 2.277], [-4.783, 4.602, 2.277], [-4.783, -2.761, 2.917], [-6.377, 0.0, 2.917], [-3.188, 0.0, 2.917], [-4.783, 2.761, 2.917], [0.0, 0.0, 2.917], [-1.594, 2.761, 2.917], [-3.188, 5.522, 2.917], [-4.788, -2.764, 4.884], [-6.378, 0.007, 4.882], [-3.189, 0.002, 4.884], [-4.786, 2.76, 4.877], [0.004, -0.002, 4.876], [-1.596, 2.758, 4.876], [-3.189, 5.518, 4.877], [-6.386, -3.689, 5.506], [-1.591, 4.598, 5.497], [-4.787, -0.92, 5.498], [-6.376, 1.848, 5.518], [-1.588, -0.922, 5.491], [-3.192, 1.85, 5.505], [-4.783, 4.597, 5.499], [-1.586, -0.923, 7.448], [-1.586, 4.595, 7.457], [-4.783, 4.591, 7.463], [-6.395, -3.699, 7.473], [-3.193, 1.858, 7.471], [-6.378, 1.856, 7.496], [-4.791, -0.924, 7.476], [-3.173, 0.01, 8.03], [-4.795, -2.789, 8.046], [-6.394, 0.015, 8.078], [-3.182, 5.519, 8.054], [-6.391, -5.53, 8.132], [-1.595, 2.766, 8.116], [-4.779, 2.766, 8.136], [-3.189, 0.003, 9.986], [-3.16, 5.514, 9.984], [-4.808, -2.784, 10.024], [-6.371, 0.017, 10.076], [-1.596, 2.767, 10.077], [-1.637, 8.256, 10.115], [-4.776, -0.931, 10.398], [-4.772, 2.797, 10.133], [-1.648, -0.969, 10.709], [-4.761, 4.673, 10.677], [-3.172, 1.827, 10.754], [-1.598, 4.608, 10.747], [-6.403, -3.697, 10.77], [-6.381, 1.864, 10.802], [-2.923, -2.088, 13.199], [-2.875, 1.066, 13.426], [-1.739, 4.952, 13.493], [-6.276, -3.702, 13.512], [-6.31, 1.917, 13.544], [-1.796, 2.887, 16.847], [-4.956, 0.096, 16.842], [-5.72, 4.274, 16.869], [-2.566, 7.064, 16.865], [-3.348, -1.708, 18.643], [-6.532, -4.442, 18.616], [-4.171, 2.386, 18.629], [-7.357, -0.325, 18.603], [-6.558, 1.965, 21.591], [-3.349, 4.723, 21.592], [-5.747, -2.17, 21.586], [-2.547, 0.585, 21.602], [-5.747, 4.27, 23.346], [-2.562, 7.019, 23.37], [-4.949, 0.132, 23.352], [-1.752, 2.89, 23.365], [-7.328, -0.387, 26.446], [-4.146, 2.394, 26.384], [-6.525, -4.46, 26.42], [-3.416, -1.743, 26.431]]}, "structure_relaxed_in_r2scan": {"lattice_angstrom": [[-1.594, 8.284, 0.0], [-6.377, -5.523, 0.0], [1.641, 4.953, 44.765]], "species": ["Bi", "Bi", "Bi", "Bi", "Bi", "Bi", "Bi", "Bi", "Bi", "N", "N", "N", "N", "N", "N", "N", "Ga", "Ga", "Ga", "Ga", "Ga", "Ga", "Ga", "N", "N", "N", "N", "N", "N", "N", "Ga", "Ga", "Ga", "Ga", "Ga", "Ga", "Ga", "N", "N", "N", "N", "N", "N", "N", "Ga", "Ga", "Ga", "Ga", "Ga", "Ga", "Ga", "N", "N", "N", "N", "N", "N", "N", "Ga", "Ga", "Ga", "Ga", "Ga", "Ga", "Ga", "N", "N", "N", "N", "N", "N", "N", "Ga", "Ga", "Ga", "Ga", "Ga", "Ga", "Ga", "N", "N", "N", "N", "N", "N", "N", "Ga", "Ga", "Ga", "Ga", "Ga", "Ga", "Ga", "N", "N", "N", "N", "N", "N", "N", "Ga", "Ga", "Ga", "Ga", "Ga", "Ga", "Ga", "N", "N", "N", "N", "N", "N", "N", "Ga", "Ga", "Ga", "Ga", "Ga", "Ga", "Ga", "N", "N", "N", "N", "N", "N", "Ga", "N", "Ga", "Ga", "Ga", "Ga", "Ga", "Ga", "Bi", "Bi", "Bi", "Bi", "Bi", "Bi", "Bi", "Bi", "Bi", "Bi", "Bi", "Bi", "Bi", "Bi", "Bi", "Bi", "Bi", "Bi", "Bi", "Bi", "Bi", "Bi", "Bi", "Bi", "Bi"], "cartesian_positions_angstrom": [[-4.941, -0.063, -16.391], [-1.772, 2.753, -16.466], [-5.707, 4.119, -16.416], [-2.529, 6.894, -16.247], [-1.578, 2.824, -12.92], [-6.523, 0.153, -12.876], [-3.29, -0.16, -12.929], [-4.747, -2.897, -12.893], [-4.667, 2.894, -12.892], [-6.386, 0.013, -10.67], [-1.586, 2.768, -10.672], [-3.208, -0.014, -10.709], [-4.766, 2.77, -10.668], [-4.792, -2.768, -10.668], [-3.19, 5.524, -10.667], [0.004, 0.004, -10.674], [-1.528, -0.956, -10.123], [-1.658, 4.634, -10.05], [-6.428, 1.894, -10.055], [-6.385, -3.75, -10.055], [-3.179, 1.83, -10.043], [-4.722, 4.648, -10.041], [-4.798, -0.926, -10.032], [-3.185, 1.839, -8.1], [-1.588, 4.601, -8.084], [-4.783, -0.92, -8.094], [-6.366, 1.838, -8.089], [-6.378, -3.671, -8.087], [-4.792, 4.598, -8.08], [-1.604, -0.912, -8.101], [-3.191, 5.535, -7.478], [-0.008, -0.002, -7.482], [-1.588, 2.767, -7.459], [-4.784, 2.761, -7.458], [-3.177, -0.006, -7.462], [-6.379, 0.003, -7.458], [-4.787, -2.766, -7.455], [-4.783, -2.759, -5.5], [-6.376, 0.0, -5.501], [-3.191, 0.001, -5.504], [-4.78, 2.761, -5.502], [0.001, 0.0, -5.51], [-1.596, 2.76, -5.502], [-3.188, 5.524, -5.508], [-6.378, -3.684, -4.876], [-1.597, 4.603, -4.876], [-4.783, -0.919, -4.872], [-6.379, 1.843, -4.876], [-1.592, -0.92, -4.879], [-3.189, 1.84, -4.872], [-4.78, 4.604, -4.876], [-6.377, -3.682, -2.917], [-1.594, 4.602, -2.917], [-4.783, -0.92, -2.917], [-6.377, 1.841, -2.917], [-1.594, -0.92, -2.917], [-3.188, 1.841, -2.917], [-4.783, 4.602, -2.917], [-4.783, -2.761, -2.277], [-6.377, 0.0, -2.277], [-3.188, 0.0, -2.277], [-4.783, 2.761, -2.277], [0.0, 0.0, -2.277], [-1.594, 2.761, -2.277], [-3.188, 5.522, -2.277], [-4.783, -2.761, -0.32], [-6.377, 0.0, -0.32], [-3.188, 0.0, -0.32], [-4.783, 2.761, -0.32], [0.0, 0.0, -0.32], [-1.594, 2.761, -0.32], [-3.188, 5.522, -0.32], [-6.377, -3.682, 0.32], [-1.594, 4.602, 0.32], [-4.783, -0.92, 0.32], [-6.377, 1.841, 0.32], [-1.594, -0.92, 0.32], [-3.188, 1.841, 0.32], [-4.783, 4.602, 0.32], [-6.377, -3.682, 2.277], [-1.594, 4.602, 2.277], [-4.783, -0.92, 2.277], [-6.377, 1.841, 2.277], [-1.594, -0.92, 2.277], [-3.188, 1.841, 2.277], [-4.783, 4.602, 2.277], [-4.783, -2.761, 2.917], [-6.377, 0.0, 2.917], [-3.188, 0.0, 2.917], [-4.783, 2.761, 2.917], [0.0, 0.0, 2.917], [-1.594, 2.761, 2.917], [-3.188, 5.522, 2.917], [-4.784, -2.759, 4.878], [-6.377, 0.012, 4.878], [-3.187, 0.008, 4.88], [-4.783, 2.767, 4.871], [0.007, 0.004, 4.872], [-1.593, 2.766, 4.871], [-3.187, 5.524, 4.873], [-6.383, -3.681, 5.506], [-1.591, 4.605, 5.503], [-4.787, -0.916, 5.498], [-6.371, 1.855, 5.517], [-1.584, -0.917, 5.494], [-3.189, 1.858, 5.505], [-4.78, 4.603, 5.504], [-1.577, -0.912, 7.448], [-1.59, 4.608, 7.456], [-4.776, 4.605, 7.46], [-6.39, -3.683, 7.462], [-3.188, 1.873, 7.461], [-6.366, 1.869, 7.484], [-4.793, -0.912, 7.464], [-3.172, 0.024, 8.017], [-4.788, -2.78, 8.057], [-6.398, 0.029, 8.083], [-3.18, 5.53, 8.086], [-6.374, -5.512, 8.126], [-1.591, 2.776, 8.13], [-4.769, 2.783, 8.154], [-3.19, 0.022, 9.968], [-3.159, 5.548, 10.029], [-4.795, -2.767, 10.02], [-6.379, 0.035, 10.063], [-1.593, 2.78, 10.08], [-1.6, 8.292, 10.096], [-4.782, -0.914, 10.369], [-4.757, 2.816, 10.132], [-1.622, -0.904, 10.637], [-4.762, 4.687, 10.769], [-3.169, 1.841, 10.777], [-1.591, 4.62, 10.788], [-6.385, -3.664, 10.79], [-6.358, 1.878, 10.816], [-3.046, -2.465, 13.349], [-2.88, 0.771, 13.361], [-1.63, 4.825, 13.541], [-6.296, -3.716, 13.524], [-6.259, 1.841, 13.552], [-1.904, 2.686, 16.76], [-5.054, -0.135, 16.691], [-5.757, 4.137, 16.757], [-2.634, 6.928, 16.749], [-3.405, -1.848, 18.532], [-6.574, -4.591, 18.498], [-4.296, 2.162, 18.481], [-7.453, -0.502, 18.46], [-6.582, 1.942, 21.669], [-3.371, 4.718, 21.657], [-5.766, -2.18, 21.679], [-2.562, 0.584, 21.673], [-5.76, 4.249, 23.404], [-2.588, 7.014, 23.432], [-4.957, 0.128, 23.42], [-1.782, 2.893, 23.426], [-7.258, -0.213, 26.654], [-4.088, 2.598, 26.588], [-6.465, -4.167, 26.625], [-3.335, -1.544, 26.667]]}}], "run_times": ["structure search with the learned potential PET-MAD (160 atoms): 435 s on 16 vCPUs (Intel Xeon).", "r²SCAN relaxation in our DFT code (160 atoms): 381 s on 16 vCPUs (AMD EPYC).", "r²SCAN single point in our DFT code (160 atoms): 1,296 s on 16 vCPUs (Intel Xeon)."]}